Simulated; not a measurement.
{"formula": "Sm3Au3Sb4", "space_group": "I-43d", "property": "infrared spectrum", "method": {"name": "r²SCAN+rVV10, from the harmonic vibrations at Γ and the Born charges, with the response to a field in r²SCAN", "program": "our DFT code", "known_error": "In our tests of r²SCAN on 200 measured infrared and Raman lines of 41 crystals, half of the frequencies were within 1.6% and nine in ten within 7%, soft ones worst, but no intensity was compared with a measurement; none of those tests used our PAW files with 4f in the core."}, "notes": ["By symmetry, the optical modes are A1 + 4E, seen in Raman spectra alone; 8T2, seen in both Raman and infrared spectra; and 3A2 + 7T1, seen in neither.", "Only a few kinds of bond are examined in naming a mode's motion, so it may also stretch others.", "The lines are at their harmonic, transverse frequencies. Stability away from Γ wasn't calculated. Intensities are areas, averaged over directions and for a mole of the formula as it's written. A relative one has the largest as 100, and is null where symmetry forbids the line. Only the main shares of the kinetic energy are given.", "The values leave out spin–orbit coupling.", "The remaining notes are on the crystal's structure and ground state.", "Sm is calculated as trivalent, with its 4f electrons held in the core, so their moment and levels are left out. Its PAW file is pslibrary's, regenerated with an added f projector that was set by agreement with VASP.", "Sm's empty 4f level may really lie below the conduction band, and narrow the gap.", "Without spin–orbit coupling, a narrow gap in r²SCAN+rVV10 of a compound of Sb, Te, Hg or Tl can be too wide as well as too narrow.", "The ground state's values with spin–orbit coupling are our DFT code's without it, plus the changes that VASP finds in r²SCAN, since our DFT code can't add it with our PAW files that hold 4f electrons in the core."], "caution": "Some of these results are doubtful; see the notes after them.", "values": {"infrared_active_lines": 8, "strongest_line_cm-1": 126, "its_intensity_km_per_mol": 365, "total_intensity_km_per_mol": 998, "highest_polar_longitudinal_frequency_cm-1": 163, "lines": [{"frequency_cm-1": 52, "symmetry": "T2", "relative_intensity": 14, "raman_active": true, "kinetic_energy": "Au 59%, Sm 31%"}, {"frequency_cm-1": 54, "symmetry": "T1", "relative_intensity": null, "raman_active": false, "kinetic_energy": "Au 67%, Sm 24%"}, {"frequency_cm-1": 62, "symmetry": "T2", "relative_intensity": 11, "raman_active": true, "kinetic_energy": "Au 65%, Sb 24%"}, {"frequency_cm-1": 64, "symmetry": "A2", "relative_intensity": null, "raman_active": false, "kinetic_energy": "Sm 48%, Sb 28%, Au 24%"}, {"frequency_cm-1": 70, "symmetry": "E", "relative_intensity": null, "raman_active": true, "kinetic_energy": "Au 61%, Sb 32%"}, {"frequency_cm-1": 73, "symmetry": "T1", "relative_intensity": null, "raman_active": false, "kinetic_energy": "Au 81%, Sb 17%"}, {"frequency_cm-1": 81, "symmetry": "E", "relative_intensity": null, "raman_active": true, "kinetic_energy": "Sm 88%"}, {"frequency_cm-1": 95, "symmetry": "T1", "relative_intensity": null, "raman_active": false, "kinetic_energy": "Sm 53%, Sb 46%"}, {"frequency_cm-1": 98, "symmetry": "A1", "relative_intensity": null, "raman_active": true, "kinetic_energy": "Sb 100%"}, {"frequency_cm-1": 101, "symmetry": "T2", "relative_intensity": 5, "raman_active": true, "kinetic_energy": "Sm 75%"}, {"frequency_cm-1": 106, "symmetry": "T2", "relative_intensity": 20, "raman_active": true, "kinetic_energy": "Sb 46%, Sm 29%, Au 25%"}, {"frequency_cm-1": 111, "symmetry": "T1", "relative_intensity": null, "raman_active": false, "kinetic_energy": "Sm 51%, Sb 45%"}, {"frequency_cm-1": 118, "symmetry": "T2", "relative_intensity": 100, "raman_active": true, "kinetic_energy": "Sm 68%, Au 20%"}, {"frequency_cm-1": 119, "symmetry": "A2", "relative_intensity": null, "raman_active": false, "kinetic_energy": "Sm 52%, Au 25%, Sb 22%"}, {"frequency_cm-1": 124, "symmetry": "T1", "relative_intensity": null, "raman_active": false, "kinetic_energy": "Sm 38%, Sb 37%, Au 25%"}, {"frequency_cm-1": 126, "symmetry": "T2", "relative_intensity": 100, "raman_active": true, "kinetic_energy": "Sb 43%, Sm 40%, Au 17%"}, {"frequency_cm-1": 132, "symmetry": "A2", "relative_intensity": null, "raman_active": false, "kinetic_energy": "Au 50%, Sb 50%", "motion": "stretches Au–Sb"}, {"frequency_cm-1": 142, "symmetry": "T2", "relative_intensity": 0, "raman_active": true, "kinetic_energy": "Sb 63%, Au 28%", "motion": "stretches Au–Sb"}, {"frequency_cm-1": 145, "symmetry": "E", "relative_intensity": null, "raman_active": true, "kinetic_energy": "Sb 96%", "motion": "stretches Au–Sb"}, {"frequency_cm-1": 146, "symmetry": "T1", "relative_intensity": null, "raman_active": false, "kinetic_energy": "Sb 67%, Sm 26%", "motion": "stretches Au–Sb"}, {"frequency_cm-1": 150, "symmetry": "T1", "relative_intensity": null, "raman_active": false, "kinetic_energy": "Sb 78%, Au 15%", "motion": "stretches Au–Sb"}, {"frequency_cm-1": 162, "symmetry": "T2", "relative_intensity": 24, "raman_active": true, "kinetic_energy": "Sb 55%, Au 37%", "motion": "stretches Au–Sb"}, {"frequency_cm-1": 170, "symmetry": "E", "relative_intensity": null, "raman_active": true, "kinetic_energy": "Sb 65%, Au 35%", "motion": "stretches Au–Sb"}]}, "structure": {"cell": {"a": 9.947}, "sites": [["Sm", "12a", 0.375, 0, 0.25], ["Au", "12b", 0.875, 0, 0.25], ["Sb", "16c", 0.0866, 0.0866, 0.0866]], "relaxed_in": "r²SCAN+rVV10", "starting_structure": "a calculated one from the Materials Project"}, "ground_state": {"method": "r²SCAN+rVV10", "program": "our DFT code", "energy_above_hull_meV_per_atom": 0, "magnetic_order_without_4f_moments": "none"}, "notes_on_the_results": {"notes": ["The second strongest line, at 118 cm⁻¹, is 100% as strong as the strongest, so a small error could make them change places.", "The Born charges, as means over directions and each element's atoms, are 3.20 for Sm, −0.82 for Au and −1.78 for Sb. A line's dipole needn't follow from the mean Born charges, since their principal values run from 2.64 to 4.31 for Sm and from −2.25 to −1.55 for Sb. A flat surface's strongest phonon polariton, at which the permittivity is −1, lies at 132 cm⁻¹."]}, "run_times": {"this_property": ["Our DFT code, r²SCAN+rVV10 finite-difference Γ-point phonons with their ground state (20 atoms, 4×4×4 k-mesh): 6.1 min on 16 vCPUs (Intel Xeon).", "Our DFT code, r²SCAN DFPT permittivity and Born charges with their ground state (20 atoms, 4×4×4 k-mesh, 8×8×8 k-mesh for the field's response in a reduced basis): 6.1 min on 16 vCPUs (Intel Xeon).", "Together these used 3.3 vCPU-hours."]}}